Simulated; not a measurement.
{"material": "amorphous Al₂SiO₅", "defect": "interstitial C", "method": "These results are calculated by density functional theory, in the hybrid HSE06 unless a key names another functional. The film is modelled by 6 periodic cells, with no surface, which were chosen from 8 for a low energy, a wide gap and few dangling bonds. First the learned potential PET-MAD-S 1.6 quenched them from the melt at about 70 K/ps, with springs to keep hot anions from pairing. r²SCAN then aged each by keeping whichever of over 100 local disturbances lowered it, and r²SCAN+rVV10 relaxed it to zero stress. Plain r²SCAN then relaxed its atoms once more. Each site is a random hollow of a cell. The film only relaxes about the defect, and isn't melted or annealed with it, so an impurity that was there during growth may be bonded otherwise. The search can move the defect by a bond or more, and to another place at each charge. Our plane-wave PAW DFT code relaxed each charge at fixed volume and spin, first in r²SCAN (500 eV) from distorted starts and from the neighbouring charges' structures, and then in HSE06 (450 eV) from the best of those, at the k-point (¼, ¼, ¼), with Γ too for the band edges. Spin–orbit coupling and zero-point motion are left out. Charged cells have Kumagai and Oba's correction, and vertical levels that of Gake et al., both in our own code, with the film's dielectric constants from perturbation theory in r²SCAN, at Γ in one to three of its cells.", "known_error": "In our tests, mostly on vacancies, H and main-group guests in oxides and nitrides, a site's thermodynamic level in HSE06 moved by 0.05 eV in VASP at the same structures (root mean square), by 0.2 in a cell four times as large, and by 0.2 with 60% more starts, which moved a mean of six sites by 0.1. Most hardly moved, and a few by 1 eV or more. Those starts moved HSE06's vertical levels by 0.4 eV, and formation energies in both HSE06 and r²SCAN by 0.2, apart from two sites in Si₃N₄. Where we compared them, HSE06's gaps of such cells lay from about 1.5 eV under measured ones (SiO₂ and AlN) to about 1 over (Nb₂O₅), so whether a level near an edge is in a real film's gap isn't settled.", "check_against_measurements": "In HSE06, eleven vertical levels in amorphous oxides were 0.9 eV from measured absorption, photoemission and detrapping energies (root mean square), which misses our bar of 0.6, though an absorption also has the attraction that these leave out. The error in a change was 1.2 eV, against 2.1 for predicting none. HSE06's thermodynamic levels in two silicate glasses failed against redox potentials in melts: under 80% of pairs were in order, and changes were worse than predicting none. A melt compensates each charge and these cells don't, and the errors follow the defect's charge, by about 1 eV for each unit.", "warnings": ["Some of these results are doubtful; see the notes after them."], "definitions": "A level is the Fermi level at which two relaxed charges are equal in energy, whatever barrier lies between them. A vertical level keeps the atoms of its first charge, and has no attraction between electron and hole. Each method's edges are its own highest filled and lowest empty levels of the same cell with nothing added. They can be tail states, and they and the film's own traps can lie on the miscoordinated atoms that a fast quench leaves. U is the level at which a charge gains an electron less that at which it loses one. It is given only at sites where every carrier is on or beside the defect, and the spin on the C changes in both steps with no bond between anions made or broken, so its mean needn't be the difference of the mean levels. A carrier counts as spread if under about half of it lies in a sphere of 15 atoms' volume. So small a cell can't hold a shallow, hydrogen-like state. A state with no unpaired electron is spin-restricted. Each method has its own state of each charge, which is the lowest that it found, except that one with a spread carrier has to be 0.7 eV lower to count, and one with a carrier trapped elsewhere 0.5 eV. Charges that weren't tried can be lower, as the film itself can trap further carriers. A bond is any contact within 0.45 Å of the covalent radii's sum that no third atom bridges at over 80°. Formation energies have the Fermi level at the method's own valence edge, and exchange atoms with graphite. They leave out what the glass itself gained, where undoing the defect shows a gain. If the C held all the change, its formal valence would be the charge. An atom's spin or share is that in its Voronoi cell.", "charges_tried": ["+2", "+1", "0", "−1", "−2"], "charges_left_out_as_too_large_for_the_cell": ["+4", "+3", "−3", "−4"], "site": "5 of 6", "place_angstrom": [6.22, 6.78, 4.69], "the_host_cells_atoms_by_number_of_bonds_in_r2scan": {"Al": {"4": 16, "5": 10, "6": 2}, "O": {"2": 27, "3": 42, "4": 1}, "Si": {"4": 12, "5": 2}}, "structure_before_relaxing_made_from_the_r2scan_host": {"lattice_angstrom": [[11.009, -0.311, -0.228], [-0.307, 11.011, 0.206], [-0.23, 0.211, 10.823]], "positions_angstrom": {"Al1": [6.0, 6.7, 10.81], "Al2": [8.06, 6.81, 1.91], "Al3": [0.37, 4.8, 1.29], "Al4": [4.64, 6.06, 7.25], "Al5": [0.9, 2.07, 6.9], "Al6": [4.63, 9.27, 8.98], "Al7": [7.12, 8.75, 8.77], "Al8": [1.11, 8.43, 4.56], "Al9": [6.62, 0.71, 7.56], "Al10": [6.3, 3.85, 6.67], "Al11": [0.59, 6.85, 8.9], "Al12": [0.05, 7.91, 0.75], "Al13": [3.4, 9.08, 6.55], "Al14": [-0.31, 6.62, 5.74], "Al15": [2.68, 6.53, 0.57], "Al16": [4.84, 7.39, 2.57], "Al17": [1.22, 1.0, 9.64], "Al18": [4.71, 1.25, 10.15], "Al19": [0.21, 3.63, 4.38], "Al20": [6.1, 2.86, 4.04], "Al21": [9.0, 5.83, 9.9], "Al22": [4.12, 9.52, 1.2], "Al23": [1.09, 2.27, 1.63], "Al24": [0.47, 10.27, 6.88], "Al25": [3.29, 3.5, 5.77], "Al26": [4.14, 1.19, 2.29], "Al27": [9.71, 8.65, 3.17], "Al28": [2.98, 5.96, 4.7], "O29": [5.08, 4.39, 8.02], "O30": [6.64, 10.28, 4.28], "O31": [3.37, 5.22, 1.55], "O32": [9.57, 10.31, 3.63], "O33": [1.33, 3.64, 0.29], "O34": [3.64, 7.84, 1.3], "O35": [0.73, 3.86, 2.71], "O36": [11.27, 4.82, 8.83], "O37": [3.42, 10.2, 7.92], "O38": [9.53, 7.81, 12.54], "O39": [-0.74, 7.38, 10.05], "O40": [7.59, 7.9, 7.38], "O41": [7.44, 3.87, 5.0], "O42": [5.1, 1.23, 8.37], "O43": [0.92, 9.38, 3.14], "O44": [0.21, 7.14, 7.27], "O45": [4.15, 7.03, 4.07], "O46": [3.03, 1.08, 9.53], "O47": [4.92, 1.11, 3.83], "O48": [6.05, 10.01, 8.21], "O49": [10.23, 1.93, 3.92], "O50": [1.41, 6.71, 4.77], "O51": [5.23, 3.67, 2.74], "O52": [3.39, 5.31, 6.29], "O53": [10.36, 1.86, 0.96], "O54": [8.44, 0.55, 7.99], "O55": [6.32, 5.76, 6.58], "O56": [4.77, 2.99, 10.34], "O57": [8.71, 6.09, 5.76], "O58": [4.83, 5.66, 10.19], "O59": [2.82, 4.45, 9.2], "O60": [7.4, 10.8, 1.78], "O61": [1.57, 0.4, 7.8], "O62": [1.4, 3.33, 5.67], "O63": [1.69, 9.21, 6.05], "O64": [8.33, 5.56, 3.1], "O65": [8.27, 5.51, 8.35], "O66": [9.5, 4.51, 11.1], "O67": [4.2, 7.79, 7.51], "O68": [3.07, 4.32, 4.02], "O69": [7.25, 2.01, 3.01], "O70": [2.05, 7.24, 9.79], "O71": [1.07, 2.61, 8.75], "O72": [1.05, 0.82, 2.86], "O73": [1.0, 6.44, 1.28], "O74": [7.39, 2.65, 7.45], "O75": [6.27, 0.85, 5.9], "O76": [1.58, 0.84, 0.61], "O77": [9.24, 2.78, 9.27], "O78": [4.27, 9.83, 5.28], "O79": [5.08, 3.29, 5.51], "O80": [5.79, 8.08, 9.75], "O81": [0.28, 11.6, 5.72], "O82": [7.87, 8.38, 2.93], "O83": [10.21, 4.68, 4.69], "O84": [-0.73, 11.54, 9.81], "O85": [3.08, 2.0, 6.83], "O86": [10.14, 2.19, 6.81], "O87": [8.45, 9.37, 9.63], "O88": [7.81, 2.2, 0.4], "O89": [6.2, 6.7, 1.74], "O90": [7.98, 6.28, 0.12], "O91": [10.38, 7.8, 4.56], "O92": [9.98, 9.68, 7.44], "O93": [5.42, 9.14, 2.36], "O94": [0.95, 9.41, 0.73], "O95": [3.01, 2.53, 2.1], "O96": [3.02, 10.62, 2.09], "O97": [5.51, 1.0, 1.14], "O98": [4.38, 10.29, 10.47], "Si99": [3.69, 4.0, 2.53], "Si100": [7.77, 6.37, 7.09], "Si101": [7.14, 1.33, 1.6], "Si102": [8.93, 2.17, 7.82], "Si103": [6.91, 9.68, 2.84], "Si104": [8.55, 4.94, 4.53], "Si105": [4.4, 4.27, 9.52], "Si106": [9.3, 10.37, 8.72], "Si107": [1.29, 10.52, 1.91], "Si108": [3.41, 0.83, 7.93], "Si109": [1.3, 4.02, 9.49], "Si110": [9.34, 2.64, 0.05], "Si111": [5.34, 10.96, 4.97], "Si112": [10.85, 0.48, 3.82], "C113": [6.22, 6.78, 4.69]}}, "gap_in_hse06_ev": 5.68, "gap_in_r2scan_ev": 4.56, "levels": [{"charges": "+2/+1", "above_valence_edge_in_hse06_ev": 3.83, "below_conduction_edge_in_hse06_ev": 1.86, "above_valence_edge_in_r2scan_ev": 2.88}, {"charges": "+1/0", "above_valence_edge_in_hse06_ev": 2.56, "below_conduction_edge_in_hse06_ev": 3.12, "above_valence_edge_in_r2scan_ev": 1.71}, {"charges": "0/−1", "above_valence_edge_in_hse06_ev": 3.58, "below_conduction_edge_in_hse06_ev": 2.1, "above_valence_edge_in_r2scan_ev": 2.67}, {"charges": "−1/−2", "above_valence_edge_in_hse06_ev": 3.99, "below_conduction_edge_in_hse06_ev": 1.69, "above_valence_edge_in_r2scan_ev": 3.19}, {"charges": "+2/0", "above_valence_edge_in_hse06_ev": 3.19, "below_conduction_edge_in_hse06_ev": 2.49, "above_valence_edge_in_r2scan_ev": 2.3}], "vertical_levels": [{"from_charge": "+2", "to_charge": "+1", "above_valence_edge_in_hse06_ev": 5.41, "below_conduction_edge_in_hse06_ev": 0.27}, {"from_charge": "+1", "to_charge": "+2", "above_valence_edge_in_hse06_ev": 1.84, "below_conduction_edge_in_hse06_ev": 3.84}, {"from_charge": "+1", "to_charge": "0", "above_valence_edge_in_hse06_ev": 6.24, "below_conduction_edge_in_hse06_ev": -0.56, "notes_on_hse06": ["Here it lies within the conduction band."]}, {"from_charge": "0", "to_charge": "+1", "above_valence_edge_in_hse06_ev": 0.0, "below_conduction_edge_in_hse06_ev": 5.68}, {"from_charge": "0", "to_charge": "−1", "above_valence_edge_in_hse06_ev": 5.31, "below_conduction_edge_in_hse06_ev": 0.38}, {"from_charge": "−1", "to_charge": "0", "above_valence_edge_in_hse06_ev": 1.92, "below_conduction_edge_in_hse06_ev": 3.77}, {"from_charge": "−1", "to_charge": "−2", "above_valence_edge_in_hse06_ev": 6.73, "below_conduction_edge_in_hse06_ev": -1.04, "notes_on_hse06": ["Here it lies within the conduction band."]}, {"from_charge": "−2", "to_charge": "−1", "above_valence_edge_in_hse06_ev": 2.05, "below_conduction_edge_in_hse06_ev": 3.63}], "u_by_charge_in_hse06_ev": {"+1": -1.27, "0": 1.02, "−1": 0.41}, "states_in_hse06": [{"charge": "+2", "unpaired_electrons": 0, "carriers": "on or beside the defect", "lowest_of_the_charges_tried_at_fermi_levels": "below 3.19 eV", "formation_energy_in_r2scan_ev": -0.52, "correction_included_in_hse06_ev": 1.07, "bonds_of_the_added_C": "O at 1.27, O at 1.27, Al at 1.97 Å", "unpaired_electrons_tried_in_either_method": [0, 2], "starts": {"HSE06": 1, "r²SCAN": 34}, "largest_force_ev_per_angstrom": 0.05, "relaxed_positions_of_atoms_that_moved_over_0.15_angstrom": {"Al1": [6.08, 6.57, 10.54], "Al4": [4.78, 6.33, 7.58], "Al5": [0.65, 1.42, 6.65], "Al7": [6.96, 8.69, 8.67], "Al8": [1.31, 8.26, 4.41], "Al9": [6.69, 0.64, 7.71], "Al10": [6.29, 3.63, 6.56], "Al13": [3.35, 9.23, 6.53], "Al14": [-0.55, 6.65, 5.77], "Al16": [5.02, 7.34, 2.29], "Al17": [0.85, 1.01, 9.76], "Al18": [4.9, 1.02, 10.16], "Al19": [0.48, 3.77, 4.47], "Al20": [5.97, 2.96, 3.9], "Al23": [1.24, 2.32, 1.6], "Al24": [-0.03, 9.24, 6.58], "Al25": [3.52, 3.46, 6.39], "Al28": [2.49, 5.71, 5.43], "O29": [4.81, 3.42, 7.85], "O31": [3.64, 5.25, 1.08], "O32": [9.62, 10.5, 3.52], "O33": [1.43, 3.83, 0.36], "O37": [3.36, 10.38, 7.9], "O40": [7.27, 7.69, 7.32], "O41": [7.29, 3.92, 4.86], "O42": [6.17, 1.37, 9.15], "O43": [0.76, 9.39, 3.16], "O44": [-0.04, 7.43, 7.29], "O45": [3.0, 7.87, 3.77], "O46": [3.39, 1.42, 9.35], "O48": [5.93, 9.96, 8.14], "O49": [11.18, 1.78, 4.58], "O50": [1.04, 6.52, 4.93], "O51": [5.26, 3.78, 2.53], "O52": [3.54, 5.38, 6.76], "O53": [10.51, 1.89, 0.95], "O55": [6.27, 5.45, 6.87], "O56": [4.64, 3.48, 10.73], "O58": [5.12, 5.59, 9.29], "O61": [1.33, 0.35, 8.11], "O62": [2.03, 4.03, 5.33], "O63": [1.73, 8.89, 6.03], "O65": [8.52, 5.51, 8.27], "O67": [4.15, 7.99, 7.56], "O68": [4.76, 6.6, 3.86], "O71": [0.94, 2.59, 9.11], "O72": [1.27, 0.81, 2.88], "O74": [7.63, 2.75, 7.25], "O75": [6.09, 0.92, 6.1], "O79": [4.97, 3.35, 5.37], "O81": [0.28, 10.93, 5.78], "O83": [10.11, 4.53, 4.75], "O84": [-0.98, 11.33, 10.07], "O85": [2.63, 1.88, 6.75], "O86": [10.29, 2.03, 6.93], "O87": [8.28, 9.22, 9.56], "O88": [7.91, 2.31, 0.56], "O89": [6.3, 6.59, 1.47], "O90": [8.05, 6.23, -0.03], "O91": [10.38, 8.03, 4.74], "O94": [1.09, 9.34, 0.76], "O95": [3.16, 2.55, 1.83], "O98": [4.23, 10.24, 10.45], "Si99": [4.21, 3.78, 1.36], "Si100": [7.72, 6.21, 7.1], "Si105": [4.35, 4.09, 9.26], "Si106": [9.18, 10.26, 8.77], "Si108": [2.9, 0.79, 7.98], "Si112": [11.17, 0.29, 3.89], "C113": [3.58, 6.84, 4.25]}}, {"charge": "+1", "unpaired_electrons": 1, "carriers": "on or beside the defect", "formation_energy_in_r2scan_ev": 2.36, "correction_included_in_hse06_ev": 0.26, "bonds_of_the_added_C": "O at 1.33, O at 1.40, Al at 1.92 Å", "atoms_with_most_spin": [{"atom": "C113", "spin": 0.52}, {"atom": "O68", "spin": 0.15, "from_the_added_atom_angstrom": 1.3, "bonds": "C at 1.33, Al at 1.76 Å"}, {"atom": "O45", "spin": 0.1, "from_the_added_atom_angstrom": 1.4, "bonds": "C at 1.40, Al at 1.81, Al at 2.09 Å"}], "other_minima": [{"uncorrected_energy_over_this_in_hse06_ev": 0.18, "unpaired_electrons": 1}], "unpaired_electrons_tried_in_either_method": [1], "starts": {"HSE06": 2, "r²SCAN": 36}, "largest_force_ev_per_angstrom": 0.05, "relaxed_positions_of_atoms_that_moved_over_0.15_angstrom": {"Al1": [5.97, 6.65, 10.67], "Al4": [4.81, 6.31, 7.57], "Al5": [0.7, 1.43, 6.63], "Al7": [6.97, 8.68, 8.71], "Al8": [1.52, 8.23, 4.3], "Al9": [6.72, 0.64, 7.72], "Al10": [6.31, 3.6, 6.59], "Al14": [-0.48, 6.67, 5.73], "Al17": [0.91, 1.0, 9.72], "Al18": [4.91, 1.03, 10.14], "Al19": [0.54, 3.81, 4.46], "Al20": [5.97, 3.0, 3.9], "Al23": [1.24, 2.32, 1.58], "Al24": [0.03, 9.22, 6.51], "Al25": [3.54, 3.49, 6.4], "Al28": [2.6, 5.78, 5.42], "O29": [4.85, 3.42, 7.89], "O30": [6.62, 10.42, 4.35], "O31": [3.59, 5.24, 1.07], "O32": [9.66, 10.51, 3.5], "O33": [1.39, 3.81, 0.33], "O34": [3.76, 7.8, 1.14], "O36": [11.36, 4.87, 8.66], "O37": [3.38, 10.33, 7.83], "O40": [7.25, 7.66, 7.37], "O41": [7.33, 3.9, 4.88], "O42": [6.21, 1.36, 9.17], "O44": [0.02, 7.43, 7.27], "O45": [3.15, 7.82, 3.63], "O46": [3.41, 1.39, 9.3], "O49": [11.24, 1.8, 4.57], "O50": [1.1, 6.54, 4.86], "O51": [5.23, 3.82, 2.56], "O52": [3.55, 5.33, 6.83], "O55": [6.3, 5.41, 6.9], "O56": [4.67, 3.49, 10.75], "O58": [5.12, 5.63, 9.33], "O61": [1.37, 0.34, 8.07], "O62": [2.07, 4.07, 5.33], "O63": [1.77, 8.89, 5.95], "O65": [8.5, 5.51, 8.36], "O67": [4.19, 7.96, 7.63], "O68": [5.04, 6.81, 4.18], "O71": [0.99, 2.58, 9.07], "O72": [1.29, 0.81, 2.86], "O74": [7.67, 2.74, 7.27], "O75": [6.09, 0.95, 6.12], "O79": [4.99, 3.36, 5.39], "O81": [0.32, 10.95, 5.76], "O84": [-0.93, 11.33, 10.01], "O85": [2.67, 1.88, 6.72], "O86": [10.32, 2.01, 6.92], "O87": [8.34, 9.2, 9.53], "O88": [7.92, 2.3, 0.54], "O91": [10.34, 8.03, 4.75], "O95": [3.17, 2.54, 1.82], "Si99": [4.2, 3.8, 1.37], "Si100": [7.74, 6.18, 7.15], "Si105": [4.38, 4.12, 9.29], "Si106": [9.23, 10.23, 8.72], "Si108": [2.94, 0.74, 7.92], "Si111": [5.33, 11.11, 5.06], "Si112": [11.21, 0.3, 3.88], "C113": [3.79, 7.03, 4.58]}}, {"charge": "0", "unpaired_electrons": 0, "carriers": "on or beside the defect", "lowest_of_the_charges_tried_at_fermi_levels": "above 3.19 eV and below 3.58 eV", "formation_energy_in_r2scan_ev": 4.07, "bonds_of_the_added_C": "O at 1.28, Al at 2.04, Al at 2.09 Å", "other_minima": [{"uncorrected_energy_over_this_in_hse06_ev": 0.99, "unpaired_electrons": 2}], "unpaired_electrons_tried_in_either_method": [0, 2], "starts": {"HSE06": 2, "r²SCAN": 41}, "largest_force_ev_per_angstrom": 0.044, "relaxed_positions_of_atoms_that_moved_over_0.15_angstrom": {"Al4": [4.66, 6.47, 6.42], "Al6": [4.51, 9.17, 8.91], "Al8": [1.21, 8.26, 4.57], "Al10": [6.46, 3.79, 6.58], "Al13": [3.28, 9.13, 6.41], "Al14": [-0.43, 6.65, 5.82], "Al18": [4.66, 1.1, 10.14], "Al19": [-0.03, 3.61, 4.32], "Al25": [3.92, 3.44, 6.63], "Al28": [2.21, 5.07, 5.12], "O29": [5.09, 3.73, 7.9], "O31": [3.55, 5.2, 1.17], "O34": [3.57, 7.85, 1.45], "O36": [11.47, 4.86, 8.84], "O37": [3.27, 10.1, 7.94], "O40": [7.43, 7.87, 7.36], "O42": [5.0, 1.1, 8.33], "O44": [0.03, 7.17, 7.36], "O45": [3.28, 7.95, 4.66], "O47": [5.01, 1.24, 3.78], "O50": [1.23, 6.49, 5.01], "O52": [3.42, 5.15, 6.4], "O55": [6.27, 5.65, 6.68], "O56": [4.74, 2.83, 10.37], "O58": [5.37, 5.34, 9.88], "O59": [2.98, 4.38, 9.19], "O62": [1.28, 3.58, 5.56], "O67": [4.17, 7.89, 7.35], "O68": [3.11, 4.87, 3.69], "O74": [7.53, 2.71, 7.41], "O75": [6.4, 0.92, 5.9], "O78": [4.16, 10.2, 5.42], "O83": [10.06, 4.68, 4.69], "Si99": [3.71, 4.15, 2.39], "Si105": [4.57, 4.07, 9.43], "Si108": [3.28, 0.71, 7.97], "C113": [4.32, 7.22, 4.5]}}, {"charge": "−1", "unpaired_electrons": 1, "carriers": "on or beside the defect", "lowest_of_the_charges_tried_at_fermi_levels": "above 3.58 eV and below 3.99 eV", "formation_energy_in_r2scan_ev": 6.74, "correction_included_in_hse06_ev": 0.17, "bonds_of_the_added_C": "O at 1.43, Al at 1.96, Al at 1.99 Å", "atoms_with_most_spin": [{"atom": "C113", "spin": 0.74}, {"atom": "O45", "spin": 0.12, "from_the_added_atom_angstrom": 1.4, "bonds": "C at 1.43, Al at 1.89, Al at 1.91 Å"}], "unpaired_electrons_tried_in_either_method": [1, 3], "starts": {"HSE06": 1, "r²SCAN": 26}, "largest_force_ev_per_angstrom": 0.024, "relaxed_positions_of_atoms_that_moved_over_0.15_angstrom": {"Al4": [4.63, 6.49, 6.34], "Al6": [4.45, 9.07, 8.87], "Al7": [6.99, 8.67, 8.81], "Al8": [1.32, 8.22, 4.57], "Al9": [6.52, 0.51, 7.55], "Al10": [6.47, 3.84, 6.53], "Al13": [3.27, 9.11, 6.33], "Al18": [4.66, 1.04, 10.12], "Al19": [-0.02, 3.61, 4.33], "Al20": [6.09, 2.95, 3.89], "Al25": [3.94, 3.4, 6.64], "Al27": [9.87, 8.65, 3.19], "Al28": [2.25, 5.05, 5.14], "O29": [5.14, 3.7, 7.9], "O31": [3.5, 5.17, 1.17], "O32": [9.62, 10.25, 3.78], "O34": [3.6, 7.84, 1.47], "O36": [11.53, 4.86, 8.81], "O37": [3.22, 10.05, 7.95], "O41": [7.36, 4.0, 4.84], "O42": [4.99, 1.04, 8.31], "O44": [0.01, 7.19, 7.38], "O45": [3.2, 8.12, 4.7], "O46": [2.96, 0.94, 9.56], "O47": [5.03, 1.26, 3.77], "O48": [5.93, 9.88, 8.19], "O50": [1.25, 6.44, 5.05], "O52": [3.43, 5.1, 6.43], "O56": [4.77, 2.76, 10.34], "O58": [5.43, 5.26, 9.96], "O59": [3.03, 4.36, 9.22], "O62": [1.27, 3.56, 5.59], "O63": [1.5, 9.24, 6.06], "O67": [4.13, 7.87, 7.35], "O68": [3.03, 4.67, 3.69], "O69": [7.28, 2.12, 2.89], "O74": [7.68, 2.95, 7.32], "O75": [6.49, 0.98, 5.91], "O78": [4.19, 10.35, 5.57], "O80": [5.65, 7.95, 9.73], "O83": [10.05, 4.66, 4.7], "O91": [10.47, 7.69, 4.5], "O92": [9.83, 9.79, 7.35], "Si99": [3.68, 4.1, 2.37], "Si104": [8.49, 5.07, 4.46], "Si105": [4.62, 4.03, 9.43], "Si108": [3.26, 0.65, 7.96], "Si109": [1.48, 4.01, 9.52], "Si111": [5.39, 11.17, 5.01], "C113": [4.3, 7.24, 4.52]}}, {"charge": "−2", "unpaired_electrons": 0, "carriers": "on or beside the defect", "lowest_of_the_charges_tried_at_fermi_levels": "above 3.99 eV", "formation_energy_in_r2scan_ev": 9.92, "correction_included_in_hse06_ev": 0.73, "bonds_of_the_added_C": "O at 1.54, Al at 1.93, Al at 1.95, Al at 2.03 Å", "unpaired_electrons_tried_in_either_method": [0, 2], "starts": {"HSE06": 1, "r²SCAN": 30}, "largest_force_ev_per_angstrom": 0.026, "relaxed_positions_of_atoms_that_moved_over_0.15_angstrom": {"Al4": [4.71, 6.57, 6.31], "Al6": [4.51, 9.12, 8.83], "Al8": [1.33, 8.34, 4.56], "Al9": [6.54, 0.56, 7.51], "Al13": [3.29, 9.16, 6.32], "Al18": [4.68, 1.1, 10.1], "Al20": [6.08, 2.96, 3.88], "Al25": [3.54, 3.49, 6.31], "Al28": [2.86, 5.79, 4.69], "O29": [4.85, 3.72, 7.75], "O31": [3.45, 5.17, 1.24], "O37": [3.22, 10.05, 7.98], "O41": [7.38, 3.93, 4.87], "O42": [5.03, 1.04, 8.31], "O45": [3.2, 8.31, 4.66], "O46": [2.97, 0.95, 9.56], "O47": [5.03, 1.24, 3.73], "O48": [5.98, 9.9, 8.12], "O50": [1.29, 6.53, 4.78], "O51": [5.24, 3.75, 2.57], "O54": [8.32, 0.63, 8.05], "O55": [6.27, 5.64, 6.67], "O56": [4.75, 2.83, 10.25], "O58": [5.34, 5.32, 9.84], "O63": [1.5, 9.27, 6.1], "O67": [4.21, 7.94, 7.32], "O68": [2.99, 4.38, 3.75], "O74": [7.52, 2.89, 7.41], "O75": [6.55, 1.03, 5.86], "O78": [4.2, 10.47, 5.68], "O79": [5.06, 3.29, 5.35], "O80": [5.68, 7.98, 9.71], "O85": [2.99, 1.88, 6.9], "O92": [9.81, 9.76, 7.4], "Si99": [3.69, 4.03, 2.35], "Si105": [4.5, 4.07, 9.31], "Si108": [3.29, 0.66, 7.96], "Si111": [5.4, 11.19, 5.01], "C113": [4.21, 7.17, 4.44]}}], "notes_on_the_results": {"warnings": ["HSE06 often shares a hole between two O in silica, as at five of our six sites of Al there, where spin resonance finds it on one."]}}